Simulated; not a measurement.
{"formula": "Cd3ZnO4", "space_group": "P-43m", "property": "second-order optical susceptibility", "method": {"name": "r²SCAN perturbation theory to third order, for the electrons at low frequency with the ions held", "program": "The DFT code, with our own scripts for the figures over directions", "known_error": "The error of these figures isn't known, since our tests against measurement counted no such run."}, "notes": ["The response has local fields but no excitons, and keeps r²SCAN's own gap, which is about 0.2 eV on its k-mesh, though a mesh can miss the band edges.", "A direction in square brackets is a lattice vector's.", "r²SCAN can make the gap of an oxide of Zn far too narrow and the electrons' response too large, as in our tests it made ZnO's d₃₃ three times what Zu et al. (arXiv:2304.14532) measured.", "The remaining notes are on the crystal's structure and ground state.", "The gap of an oxide of Zn, Cd, In or tetravalent Sn in r²SCAN is often half the real one."], "caution": "Some of these results are doubtful; see the notes after them.", "values": {"powder_d_pm_per_V": null, "largest_d_with_pump_and_harmonic_polarised_alike_pm_per_V": null}, "structure": {"cell": {"a": 4.935}, "sites": [["Cd", "3c", 0, 0.5, 0.5], ["Zn", "1a", 0, 0, 0], ["O", "4e", 0.2317, 0.2317, 0.2317]], "relaxed_in": "r²SCAN", "starting_structure": "a calculated one from the Alexandria database"}, "ground_state": {"method": "r²SCAN", "program": "dft", "energy_above_hull_meV_per_atom": 85, "magnetic_order": "none"}, "notes_on_the_results": {"notes": ["This run failed a check, so its figures are only in these notes, as calculated, and aren't given as values. In r²SCAN the gap is only 0.20 eV, under our limit of 0.3 eV, below which a response of third order may be far off. In r²SCAN the least direct gap is only 0.20 eV, under our limit of 0.7 eV, below which a response of third order depends strongly on the gap, and may not be converged.", "d = χ⁽²⁾/2 in pm/V, with x, y and z along a, b and c: d₁₄ = −302, and symmetry gives the rest.", "Kurtz and Perry's root mean square over orientations, as for a powder, is 255 pm/V. With the pump and its harmonic polarised alike, d reaches 348 pm/V, along [111].", "The electrons' refractive index at low frequency is 2.823. Miller's ratio, the powder's d over the cube of the mean susceptibility of 6.97, is 0.753 pm/V. The run bounds its own numerical error at 0.12 pm/V in an entry of d.", "The remaining notes are on the crystal's structure and ground state.", "Another structure of this formula, one from Alexandria in space group Pmn2_1, lies 22 meV per atom below the crystal."]}, "run_times": {"this_property": ["r²SCAN DFPT Raman tensors and χ⁽²⁾ with their ground state (8 atoms, 5×5×5 k-mesh, 14×14×14 k-mesh for the density and further k-points of its own for the field's response): 3.0 min on 16 vCPUs (AMD EPYC)."]}}